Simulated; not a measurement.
{"formula": "BaCaTe4", "space_group": "P4/nbm", "property": "point defect", "of": {"defect": "Se on Te's site"}, "method": {"name": "HSE06 supercell at one k-point, with the atoms held where r²SCAN+rVV10 left them after a search in PBEsol, and corrected for its size", "program": "VASP 6.6.1, with our DFT code for the band gap and the permittivities, and pydefect 0.10.1 for the correction", "known_error": "This sort of defect wasn't checked systematically, but donors' levels deeper than 0.1 eV were 0.3 eV from measured ones on average, and anion vacancies' 0.5 eV."}, "notes": ["Charges from +2 to −2 were calculated, in a supercell of 48 atoms whose images lie 13.0 Å apart. There, at one mean-value k-point, away from Γ, VASP relaxed 16 defect structures with PBEsol, and then, with r²SCAN+rVV10, the best at each charge that the defect held. A relaxation stops, often at its first step in the second functional, once it is predicted to gain under 4 meV more in the first or 8 meV in the second, and that gain is counted. One that runs out of steps may have up to 50 meV left. The size correction (after Kumagai and Oba) uses a static permittivity of 10.6 to 14.0 by axis.", "An electron that might trap itself beside it wasn't sought. Only the nearest neighbours are listed, so longer bonds may be left out."], "caution": "The crystal's structure or ground state is in some doubt; see the notes after the results.", "values": {"host_band_gap_eV": 0.85, "stable_charges": [0], "transition_levels": []}, "structure": {"origin_choice": 2, "cell": {"a": 7.005, "c": 8.461}, "sites": [["Ba", "2a", 0.25, 0.25, 0], ["Ca", "2b", 0.25, 0.25, 0.5], ["Te", "8m", 0.1091, 0.8909, 0.2734]], "relaxed_in": "r²SCAN+rVV10", "starting_structure": "a calculated one from the Alexandria database"}, "ground_state": {"method": "r²SCAN+rVV10", "program": "our DFT code", "energy_above_hull_meV_per_atom": 34, "magnetic_order": "none"}, "notes_on_the_results": {"notes": ["VASP then ran HSE06 on three of the defect's structures and on the perfect cell, with the atoms held. Those are the states that were stable in r²SCAN or might become so, and the hybrid hasn't tested any other charge. The valence-band top is the perfect cell's highest level, moved by r²SCAN's step from its k-point to the true top, and the gap of 0.9 eV is HSE06's by our DFT code. These values leave out spin–orbit coupling, which narrows the ground state's gap by 0.05 eV.", "The defect is neutral at every Fermi level, with no level found in the gap. No positive state was found to be stable in the gap. No negative state was found to be stable in the gap (though the crossing (0/−1) lies only 0.01 eV inside the conduction band).", "Counting from the valence-band top, the study from r²SCAN+rVV10's energies, in the same gap, has (0/−1) at 0.72 eV.", "At a charge of 0, it has 1 Te at 2.63 Å and 2 Ca at 3.15 Å, where Te had 1 Te at 2.79 Å and 2 Ca at 3.31 Å.", "The remaining notes are on the crystal's structure and ground state.", "In r²SCAN+rVV10, a gap as narrow as this crystal's is often half the real one, or less."]}, "run_times": {"this_property": ["Our DFT code, r²SCAN single point, 2 runs (12 atoms): 8 s (36 k-points) and 15 s (96 k-points) on 4 vCPUs.", "Our DFT code, r²SCAN single point with band energies, 3 runs (12 atoms): from 11 s (54 k-points, bands at 4 k-points) to 2.0 min (64 k-points, bands at 39 k-points) on 4 vCPUs, summing to 2.4 min.", "Our DFT code, HSE06 single point with band energies (12 atoms, 32 k-points, bands at 1 k-point): 91 s on 16 vCPUs (Intel Xeon 6975P-C).", "Our DFT code, r²SCAN DFPT Γ-point phonons, permittivity and Born charges with their ground state (12 atoms, 64 k-points, further k-points of its own for the field's response): 81 s on 16 vCPUs (AMD EPYC).", "pydefect, finite-size charge corrections, 17 runs: 2 to 3 s each on 4 vCPUs (AMD EPYC), summing to 45 s.", "Its runs, timed or not, include those on the perfect crystal, and the semilocal search for the defect's structures."]}}